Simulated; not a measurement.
{"formula": "Bi4O4I3Cl", "space_group": "Amm2", "property": "electric field gradients and quadrupole couplings", "method": {"name": "r²SCAN+rVV10", "program": "dft", "known_error": "In our tests on 74 crystals, 83 quadrupole couplings of various elements lay typically 10% from the measured ones, and within 25% four times in five, though small ones can be far off."}, "notes": ["The gradients are for atoms at rest. Vzz is the tensor's principal value of largest size. A coupling is the size of eQVzz/h, for the isotope's tabulated quadrupole moment Q (Stone, IAEA, INDC(NDS)-0833, 2021, and for Bi arXiv:2503.19488). A site's number counts its element's sites in the structure's order. The gradients are calculated with harder PAW data than usual, which can change the gradients at elements other than Bi by about a tenth.", "Spin–orbit coupling is left out, which can move the gradients at and beside Bi and I. In our tests it moved some heavy elements' by next to nothing, and Bi's in Bi₂Se₃ by over half.", "The remaining notes are on the crystal's structure and ground state.", "The gap in r²SCAN+rVV10 is typically 20 to 30% too narrow, by our tests.", "With spin–orbit coupling a gap in r²SCAN+rVV10 is usually too narrow, so it needn't be nearer the real one than the gap without."], "caution": "Some of these results are doubtful; see the notes after them.", "values": {"sites": {"Bi1": {"Vzz_1e21_V_per_m2": -8.71, "asymmetry": 0.3, "Vzz_axis": "along c", "isotope": "209Bi", "quadrupole_coupling_size_MHz": 88.9, "highest_NQR_line_MHz": 14.7}, "Bi2": {"Vzz_1e21_V_per_m2": -10.8, "asymmetry": 0.1, "Vzz_axis": "along c", "isotope": "209Bi", "quadrupole_coupling_size_MHz": 110, "highest_NQR_line_MHz": 18.4}, "Bi3": {"Vzz_1e21_V_per_m2": -12.7, "asymmetry": 0.19, "Vzz_axis": "at 39° to its shortest bond (to O)", "isotope": "209Bi", "quadrupole_coupling_size_MHz": 130, "highest_NQR_line_MHz": 21.6}, "O1": {"Vzz_1e21_V_per_m2": 1.09, "asymmetry": 0.73, "isotope": "17O", "quadrupole_coupling_size_MHz": 0.678, "highest_NQR_line_MHz": 0.187}, "O2": {"Vzz_1e21_V_per_m2": -0.85, "asymmetry": 0.19, "isotope": "17O", "quadrupole_coupling_size_MHz": 0.526, "highest_NQR_line_MHz": 0.157}, "O3": {"Vzz_1e21_V_per_m2": -1.0, "asymmetry": 0.54, "isotope": "17O", "quadrupole_coupling_size_MHz": 0.616, "highest_NQR_line_MHz": 0.176}, "I1": {"Vzz_1e21_V_per_m2": 3.97, "asymmetry": 0.81, "isotope": "127I", "quadrupole_coupling_size_MHz": 66.0, "highest_NQR_line_MHz": 18.0}, "I2": {"Vzz_1e21_V_per_m2": -0.51, "asymmetry": 0.44, "isotope": "127I", "quadrupole_coupling_size_MHz": 8.53, "highest_NQR_line_MHz": 2.47}, "Cl": {"Vzz_1e21_V_per_m2": -4.33, "asymmetry": 0.27, "isotope": "35Cl", "quadrupole_coupling_size_MHz": 8.56, "highest_NQR_line_MHz": 4.33}}}, "structure": {"cell": {"a": 3.963, "b": 7.904, "c": 18.009}, "sites": [["Bi", "2a", 0, 0, 0], ["Bi", "2a", 0, 0, 0.4986], ["Bi", "4e", 0.5, 0.2469, 0.6359], ["O", "2b", 0.5, 0, 0.0696], ["O", "2b", 0.5, 0, 0.5656], ["O", "4d", 0, 0.2507, 0.0677], ["I", "2a", 0, 0, 0.2366], ["I", "4e", 0.5, 0.2458, 0.8964], ["Cl", "2a", 0, 0, 0.7122]], "relaxed_in": "r²SCAN+rVV10", "starting_structure": "a calculated one, made by putting other elements into a structure from the Materials Project or the Crystallography Open Database and relaxing it with the learned potential PET-OMat"}, "ground_state": {"method": "r²SCAN+rVV10", "program": "dft", "energy_above_hull_meV_per_atom": 12, "magnetic_order": "none"}, "notes_on_the_results": {"notes": ["By Löwdin's projections, Bi1's p orbital along the axis of Vzz holds 0.63 electrons, and the two across it 0.60 each on average; Bi2's p orbital along the axis of Vzz holds 0.63 electrons, and the two across it 0.59 each on average; Bi3's p orbital along the axis of Vzz holds 0.62 electrons, and the two across it 0.56 each on average. These counts move charge from anions to cations, so they compare only between sites with like neighbours, and to about 0.03 electron. In our tests an imbalance of under 0.2 electron followed the gradient poorly.", "Where the asymmetry is near 1, Vzz's sign and axis say little."]}, "run_times": {"this_property": ["r²SCAN+rVV10 single point with electric field gradients (12 atoms, 128 k-points, 800 eV cutoff): 2.5 min on 4 vCPUs (Intel Xeon).", "r²SCAN+rVV10 single point (12 atoms, 128 k-points): 1.8 min on 4 vCPUs (Intel Xeon).", "Together these used 17 vCPU-minutes."]}}